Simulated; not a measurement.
{"property": "hyperfine couplings of a paramagnetic defect, as ESR and ENDOR would see them", "host": "bixbyite In₂O₃", "formula": "In2O3", "defect": "N on a site of O next to N on a site of O", "symbol": "N_O–N_O", "charge": 1, "spin_S": "1/2", "method": "Every coupling is calculated by DFT, and not measured, in the plane-wave PAW program VASP 6.6.1 (a patched build), with the tensors as in Szász, Hornos, Marsman and Gali (Phys. Rev. B 88, 075202). Each is under its method's name: the screened hybrid HSE06; DD-PBE0, an unscreened hybrid with a share of 1/ε∞ = 0.232 of exact exchange (with ε∞ from r²SCAN in our DFT code); the meta-GGA r²SCAN; or the GGA PBEsol. With less exact exchange a trapped carrier tends to spread further. The cell has 160 sites, on r²SCAN's lattice from our DFT code, with one mean-value k-point, a cutoff of 400 eV and the PAW files In_d, N and O. The starting structure and the spin came from an earlier search over sites, shapes and spins, in r²SCAN and HSE06 in our DFT code. HSE06 relaxed it at that spin, aiming at forces under 0.05 eV/Å. Each method was then made self-consistent at that one structure and spin, from HSE06's orbitals. To show the one k-point's error, which is probably smaller in the hybrids, PBEsol was also run on a 2×2×2 Monkhorst–Pack mesh. The contact term includes VASP's perturbative term for the core's polarisation at N and O, which VASP finds with a GGA's potential in every method. It leaves out the frozen core's polarisation at In. The calculation is scalar-relativistic, with no spin–orbit coupling, and so has no g shift and no orbital term. It has no vibrations either. Nuclear spins, moments and abundances are from EasySpin's table, after Stone (IAEA INDC(NDS)-0658 and 0650).", "lab_check": "For nuclei other than transition-metal guests' own, the method passed its check against 73 measured couplings of 45 centres: HSE06's median error in a coupling's size was 7%, with 65 within 30%. DD-PBE0's was 7%, r²SCAN's 10% and PBEsol's 19%. HSE06's median error in 16 measured quadrupole couplings' sizes was 8%, and 58 of 71 centres had the point group of their source's model. Signs weren't checked, and many of the measured values were read from abstracts or from others' tables. Another 8 measured centres have no finished calculation.", "known_error": "In tests in HSE06 on a few centres, the largest coupling of the atom with the most spin changed by up to 7% in a cell twice as large (5 centres, in SiC, AlN, Si₃N₄ and HfO₂), by up to 3% with a higher cutoff and finer grids (9 centres), and by under 1% when relaxed further (10). In the first two of those tests, weaker couplings changed by up to 11% and 6%. All of those were at the Γ point. For five more centres in smaller cells of InGaZnO₄, In₂O₃ and ZnO, three of them at a mean-value point, the higher cutoff and finer grids changed none by over 4%. In narrower gaps the spin reaches further, and the errors are larger: for Se⁺ in Si, in PBEsol, 512 sites on a mesh changed the nearest Si's coupling by about 20%, and a weaker one by over a factor of two. Each PAW file was tested on a few small radicals or free ions, against all-electron X2C in PySCF in the same functional, with the coupling's operator by our own code. Each isotope below has VASP's error in a for the worst test with s-like spin, and for the worst with pure p or d spin, whose a comes from polarisation alone, where there was such a test. Those errors are percentages of the all-electron HSE06 value, and a positive one lies on the side away from zero. With p or d spin, much of r²SCAN's and PBEsol's difference from HSE06 in a is this error in the core's treatment, so b and the atoms' spins compare the functionals more fairly. The field gradients weren't tested in that way. Quadrupole couplings of B, Zn, Ga, Ge and In may be somewhat off. Searching 61 defects again, with three times the random moves, found a lower state at 7 of their 183 stable charges (4%).", "definitions": "Couplings are for H = S·A·I, with the state's whole spin S, and include the sign of the isotope's magnetic moment. The isotropic part a is the contact term. The axial part b is half of the dipolar principal value of largest size, so an axial tensor has a + 2b along its axis and a − b across it. At g = 2, 28.0 MHz splits a line by 1 mT. Vzz is the electric field gradient's principal value of largest size, and η is |Vxx − Vyy|/|Vzz|. In the methods other than HSE06, b and Vzz are from the principal values whose axes lie nearest to HSE06's. An atom's spin is the net spin, in electrons, of all the space that is nearer to it than to any other atom, so a vacancy's is shared among its neighbours. The parts by angular momentum are those within its PAW sphere, which misses much of a diffuse orbital and can take in some of a neighbour's. Places are in Å from the defect's middle. They and the axes are in the Cartesian frame of the primitive cell below. A small v is a vacancy.", "notes": ["In PBEsol on the mesh a level is partly filled, or a filled one lies above an empty one, so there the state isn't a gapped ground state at this spin."], "structure_in_HSE06": {"in_words": "One N lies 0.86 Å from a 4-fold site of O, with 1 N at 1.40 Å, 3 In at 2.22 to 2.30 Å and 1 O at 2.77 Å. One N lies 0.86 Å from a 4-fold site of O, with 1 N at 1.40 Å, 3 In at 2.22 to 2.30 Å and 1 O at 2.77 Å. Those two atoms are 1.40 Å apart.", "atoms_as_element_x_y_z_spin": ["N 0.47 0.52 0.00 0.44", "N -0.47 -0.52 0.00 0.44", "In 0.00 0.00 -2.11 0.02", "In 0.08 -2.48 1.01 0.00", "In -0.09 2.49 1.01 0.00", "In 2.51 0.27 1.03 0.00", "In -2.51 -0.27 1.03 0.00", "O -1.32 -1.56 2.42 0.03", "O 1.32 1.57 2.42 0.03", "O 1.49 -1.22 2.11 0.01", "O -1.49 1.23 2.11 0.01"]}, "spin_on_all_atoms_by_element": {"HSE06": {"In": 0.03, "N": 0.88, "O": 0.09}, "DD-PBE0": {"In": 0.03, "N": 0.88, "O": 0.09}, "r²SCAN": {"In": 0.03, "N": 0.87, "O": 0.1}, "PBEsol": {"In": 0.06, "N": 0.81, "O": 0.13}, "PBEsol on the mesh": {"In": 0.02, "N": 0.9, "O": 0.09}}, "isotopes": {"¹⁴N": {"I": "1", "γ/2π_MHz/T": 3.078, "Q_barn": 0.02044, "natural_abundance_percent": 99.632, "tests_on_radicals": {"with s-like spin": {"all_electron_a_in_HSE06_MHz": 127, "VASP's_error_percent": {"HSE06": 2, "r²SCAN": 13, "PBEsol": 5}}, "with pure p spin": {"all_electron_a_in_HSE06_MHz": 26.2, "VASP's_error_percent": {"HSE06": 6, "r²SCAN": 67, "PBEsol": 22}}, "VASP's_error_in_b_in_HSE06_percent": 3}}, "¹¹⁵In": {"I": "9/2", "γ/2π_MHz/T": 9.386, "Q_barn": 0.77, "natural_abundance_percent": 95.71, "tests_on_radicals": {"with s-like spin": {"all_electron_a_in_HSE06_MHz": 3007, "VASP's_error_percent": {"HSE06": -3, "r²SCAN": 0, "PBEsol": 1}}, "with pure p spin": {"all_electron_a_in_HSE06_MHz": -489, "VASP's_error_percent": {"HSE06": -3, "r²SCAN": 2, "PBEsol": -2}}, "VASP's_error_in_b_in_HSE06_percent": 0}}, "¹⁷O": {"I": "5/2", "γ/2π_MHz/T": -5.774, "Q_barn": -0.0256, "natural_abundance_percent": 0.038, "tests_on_radicals": {"with s-like spin": {"all_electron_a_in_HSE06_MHz": -275, "VASP's_error_percent": {"HSE06": 3, "r²SCAN": 15, "PBEsol": 6}}, "with pure p spin": {"all_electron_a_in_HSE06_MHz": -58.8, "VASP's_error_percent": {"HSE06": 5, "r²SCAN": 69, "PBEsol": 19}}, "VASP's_error_in_b_in_HSE06_percent": 2}}}, "about_the_shells": "No symmetry was imposed on the runs. The approximate point group has those of the crystal's operations that keep the nearby atoms within 0.07 Å (0.2 Å in a flexible network, if its bonds match), and the main spins and their couplings within 15%, in HSE06 or on a mesh if one was run. Spins and tensors are averaged over it, since the supercell and its k-point often have less symmetry than the defect. Where they split like nuclei by more than that, the group found is too low. A shell is the nuclei of one element that lie about as far from the defect's middle and whose principal values match within about 5% of the largest, by symmetry or by chance. Its values are their mean, and its place, neighbours and axis are those of one of them. Only the defect's own atoms, those with the most spin and the most strongly coupled are given, and none that lies nearly as close to the defect's image in the next cell. The values are for one frozen structure, whose spin can be gathered on fewer atoms than ESR finds. A real centre that hops or tunnels between like distortions shows their average, and one on another of the host's sites may differ.", "approximate_point_group": "C2", "shells": [{"nucleus": "¹⁴N", "count": 2, "role": "the defect's own and the one with the most spin in HSE06", "place_Å": "0.47 0.52 0.00", "neighbours": "1 N at 1.40 Å and 3 In at 2.22 to 2.30 Å", "spin_on_each_atom": {"HSE06": 0.442, "DD-PBE0": 0.44, "r²SCAN": 0.436, "PBEsol": 0.407, "PBEsol on the mesh": 0.449}, "spin_in_its_sphere_in_HSE06": {"s": 0.012, "p": 0.294}, "isotropic_a_MHz": {"HSE06": 18.0, "DD-PBE0": 17.3, "r²SCAN": 31.1, "PBEsol": 11.6, "PBEsol on the mesh": 11.4}, "core's_part_of_a_in_HSE06_MHz": -23.3, "axial_b_MHz": {"HSE06": 22.9, "DD-PBE0": 22.8, "r²SCAN": 22.8, "PBEsol": 20.4, "PBEsol on the mesh": 19.6}, "principal_values_in_HSE06_MHz": [63.8, -5.93, -3.84], "axis_of_b_in_HSE06": "0.02 0.02 1.00", "quadrupole_coupling_eQVzz/h_MHz": {"HSE06": -3.97, "DD-PBE0": -3.96, "r²SCAN": -3.87, "PBEsol": -3.57, "PBEsol on the mesh": -3.24}, "η_in_HSE06": 0.51}, {"nucleus": "¹¹⁵In", "count": 1, "place_Å": "0.00 0.00 -2.11", "from_the_nearest_atom_with_the_most_spin_Å": 2.22, "neighbours": "4 O at 2.12 to 2.16 Å and 2 N at 2.22 Å", "spin_on_each_atom": {"HSE06": 0.016, "DD-PBE0": 0.017, "r²SCAN": 0.017, "PBEsol": 0.028, "PBEsol on the mesh": 0.027}, "spin_in_its_sphere_in_HSE06": {"s": -0.017, "d": 0.025}, "isotropic_a_MHz": {"HSE06": -446, "DD-PBE0": -432, "r²SCAN": -419, "PBEsol": -234, "PBEsol on the mesh": -249}, "axial_b_MHz": {"HSE06": 24.7, "DD-PBE0": 24.6, "r²SCAN": 23.3, "PBEsol": 22.7, "PBEsol on the mesh": 21.9}, "principal_values_in_HSE06_MHz": [-475, -467, -397], "axis_of_b_in_HSE06": "0.66 0.75 0.00", "quadrupole_coupling_eQVzz/h_MHz": {"HSE06": -86.5, "DD-PBE0": -87.1, "r²SCAN": -90.3, "PBEsol": -104, "PBEsol on the mesh": -106}, "η_in_HSE06": 0.24}, {"nucleus": "¹¹⁵In", "count": 2, "caution": "Some of these results are doubtful; see the notes after them.", "place_Å": "-2.51 -0.27 1.02", "from_the_nearest_atom_with_the_most_spin_Å": 2.3, "neighbours": "5 O at 2.11 to 2.24 Å and 1 N at 2.30 Å", "spin_on_each_atom": {"HSE06": 0.002, "DD-PBE0": 0.002, "r²SCAN": 0.001, "PBEsol": 0.004, "PBEsol on the mesh": 0.007}, "spin_in_its_sphere_in_HSE06": {"s": -0.001, "p": 0.001, "d": 0.002}, "isotropic_a_MHz": {"HSE06": -41.5, "DD-PBE0": -39.6, "r²SCAN": -52.3, "PBEsol": -25.4, "PBEsol on the mesh": 14.6}, "axial_b_MHz": {"HSE06": 4.66, "DD-PBE0": 4.69, "r²SCAN": 4.23, "PBEsol": 4.89, "PBEsol on the mesh": 6.42}, "principal_values_in_HSE06_MHz": [-47.0, -45.3, -32.2], "axis_of_b_in_HSE06": "0.97 -0.16 -0.20", "quadrupole_coupling_eQVzz/h_MHz": {"HSE06": -115, "DD-PBE0": -114, "r²SCAN": -108, "PBEsol": -110, "PBEsol on the mesh": -114}, "η_in_HSE06": 0.73, "notes_on_the_results": {"caution": ["Between the one k-point and the mesh, PBEsol differs by over a third in this shell's largest hyperfine coupling, so every method is rough there."]}}, {"nucleus": "¹¹⁵In", "count": 2, "caution": "Some of these results are doubtful; see the notes after them.", "place_Å": "-0.09 2.49 1.01", "from_the_nearest_atom_with_the_most_spin_Å": 2.28, "neighbours": "5 O at 2.17 to 2.20 Å and 1 N at 2.28 Å", "spin_on_each_atom": {"HSE06": 0.002, "DD-PBE0": 0.002, "r²SCAN": 0.002, "PBEsol": 0.004, "PBEsol on the mesh": 0.005}, "spin_in_its_sphere_in_HSE06": {"s": -0.001, "p": 0.001, "d": 0.003}, "isotropic_a_MHz": {"HSE06": -35.1, "DD-PBE0": -32.9, "r²SCAN": -49.8, "PBEsol": -25.2, "PBEsol on the mesh": -53.5}, "axial_b_MHz": {"HSE06": 4.79, "DD-PBE0": 4.82, "r²SCAN": 4.46, "PBEsol": 4.99, "PBEsol on the mesh": 6.71}, "principal_values_in_HSE06_MHz": [-40.7, -38.9, -25.5], "axis_of_b_in_HSE06": "-0.26 0.96 0.09", "quadrupole_coupling_eQVzz/h_MHz": {"HSE06": 120, "DD-PBE0": 120, "r²SCAN": 113, "PBEsol": 116, "PBEsol on the mesh": 113}, "η_in_HSE06": 0.66, "notes_on_the_results": {"caution": ["Between the one k-point and the mesh, PBEsol differs by over a third in this shell's largest hyperfine coupling, so every method is rough there."]}}, {"nucleus": "¹⁷O", "count": 2, "place_Å": "1.32 1.57 2.42", "from_the_nearest_atom_with_the_most_spin_Å": 2.77, "neighbours": "4 In at 2.13 to 2.24 Å", "spin_on_each_atom": {"HSE06": 0.025, "DD-PBE0": 0.026, "r²SCAN": 0.027, "PBEsol": 0.031, "PBEsol on the mesh": 0.032}, "spin_in_its_sphere_in_HSE06": {"s": 0.002, "p": 0.021}, "isotropic_a_MHz": {"HSE06": -15.2, "DD-PBE0": -15.2, "r²SCAN": -16.2, "PBEsol": -15.4, "PBEsol on the mesh": -12.7}, "core's_part_of_a_in_HSE06_MHz": 3.29, "axial_b_MHz": {"HSE06": -4.35, "DD-PBE0": -4.35, "r²SCAN": -4.65, "PBEsol": -4.83, "PBEsol on the mesh": -4.93}, "principal_values_in_HSE06_MHz": [-23.9, -11.0, -10.7], "axis_of_b_in_HSE06": "0.20 0.28 0.94", "quadrupole_coupling_eQVzz/h_MHz": {"HSE06": 1.78, "DD-PBE0": 1.77, "r²SCAN": 1.73, "PBEsol": 1.73, "PBEsol on the mesh": 1.69}, "η_in_HSE06": 0.2}, {"nucleus": "¹⁷O", "count": 2, "place_Å": "1.46 1.23 -3.04", "from_the_nearest_atom_with_the_most_spin_Å": 3.28, "neighbours": "4 In at 2.12 to 2.27 Å", "spin_on_each_atom": {"HSE06": 0.015, "DD-PBE0": 0.016, "r²SCAN": 0.017, "PBEsol": 0.021, "PBEsol on the mesh": 0.02}, "spin_in_its_sphere_in_HSE06": {"s": 0.001, "p": 0.013}, "isotropic_a_MHz": {"HSE06": -9.79, "DD-PBE0": -9.86, "r²SCAN": -11.2, "PBEsol": -12.1, "PBEsol on the mesh": -8.54}, "core's_part_of_a_in_HSE06_MHz": 2.02, "axial_b_MHz": {"HSE06": -2.71, "DD-PBE0": -2.73, "r²SCAN": -2.95, "PBEsol": -3.17, "PBEsol on the mesh": -3.28}, "principal_values_in_HSE06_MHz": [-15.2, -7.16, -7.0], "axis_of_b_in_HSE06": "-0.42 -0.27 0.87", "quadrupole_coupling_eQVzz/h_MHz": {"HSE06": -1.59, "DD-PBE0": -1.59, "r²SCAN": -1.52, "PBEsol": -1.45, "PBEsol on the mesh": -1.44}, "η_in_HSE06": 0.26}, {"nucleus": "¹⁷O", "count": 2, "place_Å": "1.34 -1.58 -2.72", "from_the_nearest_atom_with_the_most_spin_Å": 3.44, "neighbours": "4 In at 2.16 to 2.22 Å", "spin_on_each_atom": {"HSE06": -0.003, "DD-PBE0": -0.003, "r²SCAN": -0.002, "PBEsol": 0.0, "PBEsol on the mesh": -0.001}, "spin_in_its_sphere_in_HSE06": {"p": -0.002}, "isotropic_a_MHz": {"HSE06": 2.62, "DD-PBE0": 2.54, "r²SCAN": 2.4, "PBEsol": 1.21, "PBEsol on the mesh": 3.63}, "core's_part_of_a_in_HSE06_MHz": -0.35, "axial_b_MHz": {"HSE06": 0.59, "DD-PBE0": 0.58, "r²SCAN": 0.56, "PBEsol": 0.44, "PBEsol on the mesh": 0.43}, "principal_values_in_HSE06_MHz": [3.79, 2.43, 1.63], "axis_of_b_in_HSE06": "-0.42 0.75 0.51", "quadrupole_coupling_eQVzz/h_MHz": {"HSE06": 1.41, "DD-PBE0": 1.4, "r²SCAN": 1.36, "PBEsol": 1.36, "PBEsol on the mesh": 1.37}, "η_in_HSE06": 0.73}, {"nucleus": "¹⁷O", "count": 2, "caution": "Some of these results are doubtful; see the notes after them.", "place_Å": "1.49 -1.22 2.11", "from_the_nearest_atom_with_the_most_spin_Å": 2.92, "neighbours": "4 In at 2.11 to 2.24 Å", "spin_on_each_atom": {"HSE06": 0.005, "DD-PBE0": 0.005, "r²SCAN": 0.006, "PBEsol": 0.008, "PBEsol on the mesh": 0.009}, "spin_in_its_sphere_in_HSE06": {"p": 0.005}, "isotropic_a_MHz": {"HSE06": 2.08, "DD-PBE0": 2.05, "r²SCAN": 1.74, "PBEsol": 1.53, "PBEsol on the mesh": 3.34}, "core's_part_of_a_in_HSE06_MHz": 0.92, "axial_b_MHz": {"HSE06": -1.24, "DD-PBE0": -1.25, "r²SCAN": -1.29, "PBEsol": -1.47, "PBEsol on the mesh": -1.88}, "principal_values_in_HSE06_MHz": [3.59, 3.04, -0.39], "axis_of_b_in_HSE06": "0.63 0.77 0.01", "quadrupole_coupling_eQVzz/h_MHz": {"HSE06": 1.08, "DD-PBE0": 1.07, "r²SCAN": 0.99, "PBEsol": 0.98, "PBEsol on the mesh": 1.02}, "η_in_HSE06": 0.75, "notes_on_the_results": {"caution": ["Between the one k-point and the mesh, PBEsol differs by over a third in this shell's largest hyperfine coupling, so every method is rough there."]}}], "agreement_between_methods": {"about": "Each is against HSE06. The overlap is 1 − Σ|s − s′|/Σ(|s| + |s′|) over all atoms, and is 1 where their spins are the same. The counts and the mean are over the shells above that have a principal value of 5 MHz or more in HSE06, and the mean is of the changes' sizes, in the principal value whose axis lies nearest to that of HSE06's largest. DD-PBE0 has nearly HSE06's share of exact exchange in this host, so their agreement is little test.", "DD-PBE0": {"overlap_of_the_atoms'_spins": 1.0, "shells_with_the_same_sign_of_a": "6 of 6", "same_strongest_shell": true, "mean_change_in_the_largest_principal_value_percent": 2}, "r²SCAN": {"overlap_of_the_atoms'_spins": 0.98, "shells_with_the_same_sign_of_a": "6 of 6", "same_strongest_shell": true, "mean_change_in_the_largest_principal_value_percent": 17}, "PBEsol": {"overlap_of_the_atoms'_spins": 0.93, "shells_with_the_same_sign_of_a": "6 of 6", "same_strongest_shell": true, "mean_change_in_the_largest_principal_value_percent": 25}}, "host_crystal": {"space_group": "Ia-3", "primitive_cell_Å": ["5.0785 5.0785 5.0785", "5.0785 -5.0785 -5.0785", "-5.0785 5.0785 -5.0785"], "supercell_matrix": [[-1, 1, 0], [-1, -1, -2], [-1, -2, -1]], "nearest_image_Å": 14.4}, "run_times": ["a rough start in PBEsol or PBEsol+U, an HSE06 relaxation, and the couplings in HSE06 and then in the three other methods, and in PBEsol on a mesh, in VASP (160 atoms): 10,092 s on 32 vCPUs (AMD EPYC)."]}